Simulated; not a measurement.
{"title": "First ligand exchange, on dried amorphous SiO₂, with strained, exposed Si and 1.4 free OH per nm²: AlMe₃ monomer binds at O–H and loses Me as CH₄", "sort": "first ligand exchange", "process": "Steps of this sort occur in a precursor's half-cycle of atomic layer deposition. These molecules and this surface are one of many combinations that were calculated for comparison, and need not be a working process.", "equation": "O–H* + AlMe₃ → O–AlMe₂* + CH₄", "notation": "A star marks what is bound to the surface. Me is methyl. AlMe₃ arrives as a monomer. Such compounds can form dimers or chains, and the energies leave out what it takes to part those.", "surface": "dried amorphous SiO₂, with strained, exposed Si and 1.4 free OH per nm²", "molecules": ["AlMe₃, trimethylaluminium (TMA)", "CH₄, methane"], "series": [{"series": "on several surfaces: AlMe₃ monomer binds at X–H and loses Me as CH₄", "what_changes": "the surface", "here": "dried amorphous SiO₂, with strained, exposed Si and 1.4 free OH per nm²"}, {"series": "on dried amorphous SiO₂, with strained, exposed Si and 1.4 free OH per nm²: MMe₃ binds at O–H and loses Me as CH₄", "what_changes": "the central atom M", "here": "Al (monomer)"}], "method": {"slab": "The slab was cut from a glass that the learned potential PET-MAD-S 1.6 quenched from the melt, and that r²SCAN+rVV10 relaxed to zero stress. Its lower part is held, and the cut bonds there are capped with H or OH. That potential chose which silanols to condense, and annealed the top, and r²SCAN+rVV10 then chose among several forms. This is one patch of 1.5 nm² of one glass, whose sites differ from each other and from other patches'. It has strained small rings, and hollows about 5 Å deep. Its two silanols are a vicinal pair, with no hydrogen bond. One top Si is strongly flattened, and may be unusually reactive. For this record DFT relaxed all but the 34 held atoms of the slab's 95 (Si₂₉H₈O₅₈), in a periodic cell of 12.05 by 12.04 Å at 91° (1.45 nm²) that is 27.5 Å high.", "dft": "Plane-wave PAW DFT in our DFT code, with a cutoff of 540 eV (around which the plane waves fade out), the Γ point alone, Gaussian smearing of 0.01 eV and a dipole correction. Each gas is one molecule in a box, at the same cutoff. Structures were converged on r²SCAN+rVV10's own forces, to 0.03 eV/Å unless a doubt says otherwise, by our optimiser, in which a learned potential only chooses the next point. Each energy is then a single point with a search for lower electronic states, magnetic ones included. The values in HSE06-D3(BJ), rev-vdW-DF2, RPBE and ωB97M-V are such single points on r²SCAN+rVV10's structures, and not those methods' own minima or saddles. RPBE has no dispersion term, so can put a state that dispersion binds, as it does a large adsorbed molecule, far too high.", "search": "Paths were searched with the potential PET-MAD (PET-MAD-S 1.6, learned from r²SCAN without spin), with D3(BJ) added. From 4 choices of reacting atoms it relaxed 224 poses with the bonds half made, tried to climb from 32 of them to saddles, and drove the bonds from 20 other starts, and found 50 paths, repeats included. A second learned potential made 161 further searches for saddles and relaxed 200 poses of the adsorbed gas. The path that is given began as the second potential's proposal. 6 of the lowest paths were then tried in DFT. The record gives one that runs downhill from the gas if there is one, and otherwise the lowest, preferring those without side reactions. Each saddle has a negative curvature in DFT, and was followed down on both sides. A lower path, or another reaction altogether, may exist. Any barrier between the gas and the path's start wasn't searched for in DFT.", "clusters": "A value “on a cluster” is the slab's in ωB97M-V, plus the named method's less ωB97M-V's on C3H19AlO5Si4, which is cut from each structure around the reacting atoms, with H on its 8 cut bonds. A gas is its own cluster. Those runs are our DFT code's, all-electron and scalar-relativistic, with the functionals in x2c-TZVPPall with added diffuse functions, and with no counterpoise correction. CCSD(T) is on restricted Hartree–Fock orbitals, with a frozen core and frozen natural orbitals, in x2c-TZVPPall, and MP2 adds the step to x2c-QZVPPall with diffuse functions, without extrapolating. Whatever the cluster leaves out, such as most of a molecule's binding by dispersion, stays the hybrid's. As a test of the cut, the change from r²SCAN+rVV10 to ωB97M-V in the barrier differs by 0.01 eV between cluster and slab, or 2% of that value.", "zero_point_terms": "They are harmonic, from the vibrations of 16 atoms at and around the reacting bonds, with all the others held. Each is for r²SCAN+rVV10's own states, and needn't suit a method whose value is between others.", "warnings": "The optimiser's points go through the program's interface for dynamics, which can warn of a trajectory's energy whenever the search jumps to an unrelated structure. A real change of electronic state at a given structure shows against its single point, and is then listed as a doubt."}, "known_errors": ["This sort of step missed our check against measurements. Against 4 measured apparent activation energies, of silanes with silica's OH and of water with Al–CH₃, with zero-point terms added, r²SCAN+rVV10 was off by 0.27 eV on average (31% of their mean size), and too low in 2. On the same structures the error was 0.26 eV (30%) in HSE06-D3(BJ), 0.28 eV (33%) in rev-vdW-DF2, 0.48 eV (56%) in RPBE. Of 5 differences over 0.3 eV between those cases, r²SCAN+rVV10 had the right sign in 3, and was off by 0.45 eV (55%) on average. One reference was measured in supercritical CO₂, and one is our slope through two measured rates. No barrier of a metal precursor, or on a nitride, was checked. As a rough test of energies, one molecule's ligand exchanges in r²SCAN+rVV10 released this share of a whole cycle's measured heat, which includes the film's condensation: 72% for Al₂O₃.", "In 97 random steps of this kind, searched with one potential, a second search with twice the tries found a path more than 0.1 eV lower, or one with no barrier, in 16, where barriers averaged 0.9 eV. Three slower ones hadn't ended, and neither search can find a mechanism that wasn't among its routes.", "On our structures, mostly of non-metals, VASP's single points repeated 133 of r²SCAN+rVV10's barriers to 0.008 eV on average (1% of their mean size), and 159 reaction energies to 0.012 eV (1%). A finer k-mesh moved such values by under 0.01 eV on average (under 1%), and by 0.17 eV at most.", "Reactions weren't tested so.", "Energies are electronic ones, extrapolated to no smearing, with no zero-point, thermal or entropy terms and no spin–orbit coupling. They hold for this slab and coverage, and the slab's size wasn't varied for this case."], "reacting_bonds": {"site_and_mechanism": "at an OH bonded to one Si, with that group's own hydrogen", "bonds_to_form": ["H95–C101", "Al96–O94"], "bonds_to_break": ["O94–H95", "Al96–C101"]}, "outcome": "One saddle was found on the path.", "values": [{"quantity": "barrier", "definition": "The energy of the saddle less that of the adsorbed complex. The path itself starts 0.07 eV above the latter, and no barrier between those two was calculated.", "eV": {"r²SCAN+rVV10": 0.38, "CCSD(T) on a cluster": 0.55, "HSE06-D3(BJ)": 0.4, "rev-vdW-DF2": 0.32, "RPBE": 0.26, "ωB97M-V": 0.52}, "agreement": "The slab's 4 methods with dispersion span 0.20 eV, or 53% of r²SCAN+rVV10's value.", "zero_point_term_to_add_eV": {"r²SCAN+rVV10": -0.07}}, {"quantity": "saddle's energy from the gas", "definition": "The energy of the saddle less that of the reactants apart. It's negative where the saddle lies below the gas's level.", "eV": {"r²SCAN+rVV10": -0.66, "CCSD(T) on a cluster": -0.51, "HSE06-D3(BJ)": -0.67, "rev-vdW-DF2": -0.55, "RPBE": 0.25, "ωB97M-V": -0.52}, "agreement": "The slab's 4 methods with dispersion agree on the sign, and span 0.15 eV, or 23% of r²SCAN+rVV10's value. RPBE, without dispersion, has the opposite sign to r²SCAN+rVV10.", "zero_point_term_to_add_eV": {"r²SCAN+rVV10": -0.03}}, {"quantity": "reverse barrier", "definition": "The energy of the saddle less that of the path's end.", "eV": {"r²SCAN+rVV10": 1.77, "CCSD(T) on a cluster": 1.95, "HSE06-D3(BJ)": 1.74, "rev-vdW-DF2": 1.7, "RPBE": 1.56, "ωB97M-V": 1.92}, "agreement": "The slab's 4 methods with dispersion span 0.22 eV, or 12% of r²SCAN+rVV10's value.", "zero_point_term_to_add_eV": {"r²SCAN+rVV10": -0.11}}, {"quantity": "adsorption energy", "definition": "The energy of the adsorbed complex less that of the reactants apart. It's negative where the gas binds, before it reacts. Only places near the reacting sites were searched.", "eV": {"r²SCAN+rVV10": -1.04, "CCSD(T) on a cluster": -1.06, "HSE06-D3(BJ)": -1.07, "rev-vdW-DF2": -0.86, "RPBE": -0.01, "ωB97M-V": -1.04}, "agreement": "The slab's 4 methods with dispersion agree on the sign, and span 0.21 eV, or 20% of r²SCAN+rVV10's value.", "zero_point_term_to_add_eV": {"r²SCAN+rVV10": 0.04}}, {"quantity": "reaction energy", "definition": "The energy of the products apart less that of the reactants apart. It's negative where the step releases energy. The surface after was relaxed from this path's end, and may not be in its lowest form.", "eV": {"r²SCAN+rVV10": -2.33, "CCSD(T) on a cluster": -2.36, "HSE06-D3(BJ)": -2.31, "rev-vdW-DF2": -2.16, "RPBE": -1.35, "ωB97M-V": -2.33}, "agreement": "The slab's 4 methods with dispersion agree on the sign, and span 0.17 eV, or 7% of r²SCAN+rVV10's value. RPBE, without dispersion, has the same sign as r²SCAN+rVV10.", "zero_point_term_to_add_eV": {"r²SCAN+rVV10": 0.05}}, {"quantity": "reaction energy before anything leaves", "definition": "The energy of the path's end less that of the reactants apart.", "eV": {"r²SCAN+rVV10": -2.43, "CCSD(T) on a cluster": -2.46, "HSE06-D3(BJ)": -2.41, "rev-vdW-DF2": -2.24, "RPBE": -1.3, "ωB97M-V": -2.44}, "agreement": "The slab's 4 methods with dispersion agree on the sign, and span 0.20 eV, or 8% of r²SCAN+rVV10's value. RPBE, without dispersion, has the same sign as r²SCAN+rVV10.", "zero_point_term_to_add_eV": {"r²SCAN+rVV10": 0.09}}, {"quantity": "desorption energy of what leaves", "definition": "The energy of the products apart less that of the path's end. It includes the surface's relaxation afterwards, and no barrier to it was searched for.", "eV": {"r²SCAN+rVV10": 0.1, "CCSD(T) on a cluster": 0.1, "HSE06-D3(BJ)": 0.11, "rev-vdW-DF2": 0.08, "RPBE": -0.05, "ωB97M-V": 0.11}, "agreement": "The slab's 4 methods with dispersion agree on the sign, and span 0.03 eV. RPBE, without dispersion, has the opposite sign to r²SCAN+rVV10.", "zero_point_term_to_add_eV": {"r²SCAN+rVV10": -0.03}}], "rate_constants": {"about": "log₁₀ of rates in s⁻¹ over one saddle at one site, by harmonic transition-state theory. Each takes its method's energies, and r²SCAN+rVV10's quantum vibrations of the atoms that the zero-point terms cover, with those under 50 cm⁻¹ raised to that. The spread is that of the methods with dispersion. It isn't the whole error, since tunnelling, other paths, anharmonic motion and the other atoms' entropy are left out. None is given where a barrier is too low for the theory, or from a molecule that the method binds by under 3kT. They haven't been checked against measurements, and aren't rates of growth or etching.", "tables": [{"of": "From the gas over the saddle. It's for a free site and an ideal gas at 1 Torr, and holds while adsorbed molecules mostly desorb again. None is given where they would mostly fill the site.", "rates": [{"celsius": 300, "log10_per_second": {"r²SCAN+rVV10": null, "CCSD(T) on a cluster": 4.4, "HSE06-D3(BJ)": null, "rev-vdW-DF2": null, "RPBE": -2.3, "ωB97M-V": 4.6}}, {"celsius": 400, "log10_per_second": {"r²SCAN+rVV10": null, "CCSD(T) on a cluster": 3.8, "HSE06-D3(BJ)": null, "rev-vdW-DF2": 4.1, "RPBE": -1.9, "ωB97M-V": 3.9}}]}, {"of": "From the adsorbed complex over the saddle. The molecule can desorb instead, so this doesn't rank gases by how readily they react.", "rates": [{"celsius": 100, "log10_per_second": {"r²SCAN+rVV10": 8.1, "CCSD(T) on a cluster": 5.7, "HSE06-D3(BJ)": 7.7, "rev-vdW-DF2": 8.9, "RPBE": null, "ωB97M-V": 6.2}, "spread_in_decades": 3.2}, {"celsius": 200, "log10_per_second": {"r²SCAN+rVV10": 8.9, "CCSD(T) on a cluster": 7.0, "HSE06-D3(BJ)": 8.6, "rev-vdW-DF2": 9.5, "RPBE": null, "ωB97M-V": 7.4}, "spread_in_decades": 2.5}, {"celsius": 300, "log10_per_second": {"r²SCAN+rVV10": 9.5, "CCSD(T) on a cluster": 7.9, "HSE06-D3(BJ)": 9.2, "rev-vdW-DF2": 10.0, "RPBE": null, "ωB97M-V": 8.2}, "spread_in_decades": 2.1}, {"celsius": 400, "log10_per_second": {"r²SCAN+rVV10": 9.8, "CCSD(T) on a cluster": 8.5, "HSE06-D3(BJ)": 9.6, "rev-vdW-DF2": 10.3, "RPBE": null, "ωB97M-V": 8.8}, "spread_in_decades": 1.8}]}]}, "notes": ["A separate search over sites and conformers found no product of this equation alone that lies more than 0.05 eV below this path's."], "states": {"about": "All of these are r²SCAN+rVV10's, unless a key names another method. An atom's number is its place in the cell, and a bonded neighbour is any atom within about 1.3 times the sum of the covalent radii, which at a saddle can be a mere contact. Energies count from the surface before the step, with any arriving gas far away. An imaginary wavenumber is from DFT's curvature along a direction that the optimiser's model gave, so its size is a lower limit. Stiff vibrations are the harmonic ones above 1300 cm⁻¹, of the atoms around the reacting bonds alone. A slab's gap and edges are those of the whole thin slab at its k-points, surface states and underside included, so they aren't the material's own. Where a molecule has no bound empty level, its LUMO is a state of its box. The dipole is the whole cell's, and is positive where its positive end is on top.", "in_order": [{"state": "the surface before the step", "is": "a minimum", "lengths_Å": {"O94–H95": 0.96}, "stiff_vibrations_per_cm": [3874], "bonded_neighbours_Å": {"O94": "H95 0.96, Si79 1.62", "H95": "O94 0.96"}, "bader_charges_e": {"O94": -1.43, "H95": 0.61}, "gap_eV": {"r²SCAN+rVV10": 5.8, "HSE06-D3(BJ)": 6.91}, "band_edges_from_the_vacuum_eV": {"r²SCAN+rVV10": {"highest_filled": -8.0, "lowest_empty": -2.2}, "HSE06-D3(BJ)": {"highest_filled": -8.93, "lowest_empty": -2.02}}, "dipole_e_Å": -0.41}, {"state": "the arriving gas", "is": "a molecule of AlC₃H₉", "lengths_Å": {"Al96–C101": 1.95}, "bonded_neighbours_Å": {"Al96": "C97 1.95, C101 1.95, C105 1.95", "C101": "H102 1.09, H103 1.09, H104 1.10, Al96 1.95"}, "bader_charges_e": {"Al96": 2.35, "C101": -0.75}, "homo_lumo_gap_eV": {"r²SCAN+rVV10": 5.74, "HSE06-D3(BJ)": 6.39}}, {"state": "the adsorbed complex", "is": "a minimum off the path, the lowest that was found with the gas whole, which may lie at another site", "energy_eV": -1.04, "lengths_Å": {"Al96–C101": 1.97, "Al96–O91": 2.03, "Al96–Si72": 3.33}, "bonded_neighbours_Å": {"Si72": "O70 1.63, O60 1.63, O93 1.64, O91 1.66", "O91": "H92 0.96, Si72 1.66, Al96 2.03", "Al96": "C101 1.97, C105 1.97, C97 1.98, O91 2.03", "C101": "H103 1.09, H102 1.09, H104 1.10, Al96 1.97"}, "bader_charges_e": {"Si72": 3.35, "O91": -1.5, "Al96": 2.41, "C101": -0.71, "sum over the atoms from the gas": 0.02}, "gap_eV": {"r²SCAN+rVV10": 3.7, "HSE06-D3(BJ)": 4.52}, "dipole_e_Å": -0.58, "other_bonds_since_the_reactants": "O91–Al96 formed"}, {"state": "the path's start", "is": "a minimum", "energy_eV": -0.97, "lengths_Å": {"H95–C101": 2.99, "Al96–O94": 2.05, "O94–H95": 0.97, "Al96–C101": 1.97}}, {"state": "the saddle", "is": "a saddle", "energy_eV": -0.66, "lengths_Å": {"H95–C101": 1.57, "Al96–O94": 1.93, "O94–H95": 1.12, "Al96–C101": 2.09}, "angles_deg": {"O94–H95–C101": 152, "Al96–C101–H95": 58, "H95–O94–Al96": 68, "C101–Al96–O94": 81}, "imaginary_wavenumber_per_cm": 839, "bonded_neighbours_Å": {"O94": "H95 1.12, Si79 1.64, Al96 1.93", "H95": "O94 1.12, Al96 1.84", "Al96": "H95 1.84, O94 1.93, C97 1.96, C105 1.96, C101 2.09", "C101": "H102 1.09, H103 1.09, H104 1.10, Al96 2.09"}, "bader_charges_e": {"O94": -1.57, "H95": 0.54, "Al96": 2.42, "C101": -0.67}, "gap_eV": {"r²SCAN+rVV10": 4.46, "HSE06-D3(BJ)": 5.26}, "dipole_e_Å": -0.25}, {"state": "the path's end", "is": "a minimum", "energy_eV": -2.43, "lengths_Å": {"H95–C101": 1.09, "Al96–O94": 1.74, "O94–H95": 2.68, "Al96–C101": 3.53}, "bonded_neighbours_Å": {"O94": "Si79 1.59, Al96 1.74", "H95": "C101 1.09", "Al96": "O94 1.74, O56 2.23, C97 1.95, C105 1.96", "C101": "H102 1.09, H103 1.09, H104 1.09, H95 1.09"}, "bader_charges_e": {"O94": -1.69, "H95": 0.01, "Al96": 2.45, "C101": 0.0}, "gap_eV": {"r²SCAN+rVV10": 4.43, "HSE06-D3(BJ)": 5.26}, "dipole_e_Å": -0.51, "other_bonds_since_the_reactants": "O56–Al96 formed"}, {"state": "the surface after the step", "is": "a minimum", "lengths_Å": {"Al96–O94": 1.74}, "bonded_neighbours_Å": {"O94": "Si79 1.59, Al96 1.74", "Al96": "O94 1.74, O56 2.19, C97 1.95, C105 1.96"}, "bader_charges_e": {"O94": -1.69, "Al96": 2.45}, "gap_eV": {"r²SCAN+rVV10": 4.41, "HSE06-D3(BJ)": 5.23}, "band_edges_from_the_vacuum_eV": {"r²SCAN+rVV10": {"highest_filled": -6.66, "lowest_empty": -2.25}, "HSE06-D3(BJ)": {"highest_filled": -7.26, "lowest_empty": -2.03}}, "dipole_e_Å": -0.55, "other_bonds_since_the_reactants": "O56–Al96 formed"}, {"state": "the leaving gas", "is": "a molecule of CH₄", "lengths_Å": {"H95–C101": 1.09}, "bonded_neighbours_Å": {"H95": "C101 1.09", "C101": "H95 1.09, H104 1.09, H102 1.09, H103 1.09"}, "bader_charges_e": {"H95": -0.01, "C101": 0.02}, "homo_lumo_gap_eV": {"r²SCAN+rVV10": 9.74, "HSE06-D3(BJ)": 10.18}}]}, "structures": {"about": "Positions in Å of the reacting groups and the atoms that hold them, with the vacuum along +z. The slab is periodic in its plane, so two bonded atoms may be printed a cell apart. The minima and saddles are r²SCAN+rVV10's.", "the path's start": "O56 1.80 4.63 12.67; Si79 -0.66 6.37 14.93; O94 -0.01 5.17 15.91; H95 -0.69 4.57 16.23; Al96 1.73 4.27 16.49; C97 1.50 2.55 15.53; H98 0.75 2.59 14.74; H99 1.19 1.75 16.21; H100 2.43 2.22 15.06; C101 1.33 4.24 18.41; H102 0.39 3.73 18.64; H103 1.27 5.24 18.86; H104 2.10 3.69 18.97; C105 3.23 5.44 15.92; H106 4.11 5.02 16.43; H107 3.45 5.44 14.85; H108 3.15 6.48 16.25", "the saddle": "O56 1.77 4.63 12.69; Si79 -0.64 6.34 14.89; O94 0.13 5.14 15.69; H95 0.25 4.99 16.80; Al96 1.68 4.07 16.10; C97 1.42 2.23 15.51; H98 0.60 2.14 14.79; H99 1.18 1.56 16.34; H100 2.32 1.82 15.03; C101 0.98 4.38 18.05; H102 0.12 3.82 18.43; H103 1.02 5.35 18.56; H104 1.86 3.84 18.42; C105 3.35 5.05 15.80; H106 4.16 4.58 16.38; H107 3.67 5.03 14.76; H108 3.30 6.10 16.12", "the path's end": "O56 1.67 4.62 12.84; Si79 -0.58 6.31 14.81; O94 0.34 5.14 15.37; H95 1.07 4.61 17.90; Al96 1.74 4.17 15.02; C97 1.38 2.27 15.18; H98 0.56 1.92 14.55; H99 1.08 2.08 16.21; H100 2.25 1.64 14.98; C101 1.76 4.07 18.55; H102 1.22 3.27 19.05; H103 2.16 4.76 19.29; H104 2.58 3.65 17.97; C105 3.50 4.98 15.36; H106 4.15 4.28 15.90; H107 4.01 5.25 14.43; H108 3.42 5.89 15.97"}, "run_times": ["search for the step's paths with the learned potential PET-MAD and D3(BJ) (108 atoms): 4,275 s on 16 vCPUs (AMD EPYC).", "first guesses at the step's saddles with the learned potential PET-MAD and D3(BJ) (108 atoms): 268 s on 16 vCPUs (Intel Xeon).", "searches for saddles and their ends with a learned potential, and not DFT, 3 runs (108 atoms): 33 to 118 s each on one shared H100.", "turning groups about their bonds, with no energies: 3 s on 4 vCPUs (Intel Xeon).", "relaxations with a learned potential, and not DFT, 2 runs (103 to 108 atoms): 38 to 43 s each on one shared H100.", "checks of the proposed structures with the learned potential PET-MAD and D3(BJ), 2 runs (108 atoms): 62 to 271 s each on 8 vCPUs (Intel Xeon).", "r²SCAN+rVV10 relaxation in our DFT code, with the learned potential PET-MAD choosing the steps, 11 runs (95 to 108 atoms): 59 to 171 s each on 16 vCPUs (AMD EPYC, Intel Xeon).", "r²SCAN+rVV10 single point in our DFT code, with a search for lower electronic states, 14 runs (95 to 108 atoms): 44 to 122 s each on 16 vCPUs (AMD EPYC, AMD EPYC 9755, Intel Xeon, Intel Xeon 6975P-C).", "r²SCAN+rVV10 relaxation of a molecule in our DFT code, with the learned potential PET-MAD choosing the steps, 3 runs (5 to 13 atoms): 21 to 27 s each on 8 vCPUs (AMD EPYC).", "r²SCAN+rVV10 single point of a molecule in our DFT code, with a search for lower electronic states, 3 runs (5 to 13 atoms): 16 to 34 s each on 8 vCPUs (AMD EPYC, AMD EPYC 9755).", "r²SCAN+rVV10 search for saddles and their ends in our DFT code, with the learned potential PET-MAD choosing the steps (108 atoms): 1,564 s on 16 vCPUs (Intel Xeon).", "search for the lowest product with the learned potential PET-MAD and D3(BJ) (108 atoms): 611 s on 16 vCPUs (AMD EPYC).", "rev-vdW-DF2 single point of a molecule in our DFT code, with a search for lower electronic states, 2 runs (5 to 13 atoms): 18 s each on 8 vCPUs (AMD EPYC).", "RPBE single point of a molecule in our DFT code, with a search for lower electronic states, 2 runs (5 to 13 atoms): 9 to 10 s each on 8 vCPUs (AMD EPYC).", "HSE06-D3(BJ) single point of a molecule in our DFT code, with a search for lower electronic states, 2 runs (5 to 13 atoms): 17 to 23 s each on 8 vCPUs (AMD EPYC).", "ωB97M-V single point of a molecule in our DFT code, with a search for lower electronic states, 2 runs (5 to 13 atoms): 52 to 65 s each on 8 vCPUs (AMD EPYC).", "rev-vdW-DF2 single point in our DFT code, with a search for lower electronic states (95 atoms): 37 s on 16 vCPUs (AMD EPYC).", "RPBE single point in our DFT code, with a search for lower electronic states (95 atoms): 45 s on 16 vCPUs (AMD EPYC).", "HSE06-D3(BJ) single point in our DFT code, with a search for lower electronic states (95 atoms): 16 s on one H200.", "ωB97M-V single point in our DFT code, with a search for lower electronic states (95 atoms): 27 s on one H200.", "rev-vdW-DF2 single points on 4 structures in our DFT code, with a search for lower electronic states (108 atoms): 216 s on 16 vCPUs (Intel Xeon).", "RPBE single points on 4 structures in our DFT code, with a search for lower electronic states (108 atoms): 198 s on 16 vCPUs (Intel Xeon).", "HSE06-D3(BJ) single points on 4 structures in our DFT code, with a search for lower electronic states (108 atoms): 52 s on one H100.", "ωB97M-V single points on 4 structures in our DFT code, with a search for lower electronic states (108 atoms): 123 s on one H100.", "r²SCAN+rVV10 force constants by finite differences in our DFT code, 5 runs (95 to 108 atoms): 224 to 1,185 s each on 16 vCPUs (AMD EPYC, Intel Xeon).", "r²SCAN+rVV10 force constants by finite differences in our DFT code, 2 runs (5 to 13 atoms): 98 to 294 s each on 8 vCPUs (AMD EPYC).", "single points of a molecule or a capped cluster in HSE06-D3(BJ), ωB97M-V, r²SCAN+rVV10, in a triple-zeta basis, in our DFT code, 7 runs (5 to 32 atoms): 7 to 79 s each on 8 vCPUs (AMD EPYC, Intel Xeon).", "CCSD(T) of a molecule or a capped cluster in a triple-zeta basis, with MP2 in a quadruple-zeta one, in our DFT code (19 atoms): 89 s on 16 vCPUs (AMD EPYC 9755).", "CCSD(T) of a molecule or a capped cluster in a triple-zeta basis, with MP2 in a quadruple-zeta one, in our DFT code, 2 runs (5 to 13 atoms): 7 to 37 s each on 8 vCPUs (AMD EPYC).", "CCSD(T) of a molecule or a capped cluster in a triple-zeta basis, with MP2 in a quadruple-zeta one, in our DFT code, 4 runs (27 to 32 atoms): 195 to 1,789 s each on 32 vCPUs (AMD EPYC, Intel Xeon)."]}